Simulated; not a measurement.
{"material": "amorphous SiO₂/largely crystalline HfO₂ with an oxide layer of 50% Al and 50% Ta, at 10.9×10¹⁴ cations/cm²", "family": "thinner and thicker dipole layers between amorphous silica and largely crystalline hafnia", "design": {"dopant": "Ta", "codopant": "Al", "share": 50, "cations": 12}, "added_cations_1e14_per_cm2": {"Al": 5.44, "Ta": 5.44}, "method": "Learned potentials made this structure. NEP89 quenched the two films, and PET-MAD relaxed them, and then, with every mass set to 25 u, melted the middle of the stack at 5000 K, held it at 3200 K for 4.5 ps, cooled it to 1400 K in 9 ps and then to 100 K, and relaxed it. r²SCAN at 500 eV (PAW, Γ point, dipole correction) then relaxed it for up to 12 steps, towards 0.12 eV/Å. Atoms tagged 0 stayed where the potentials put them, and those tagged 2 moved as one body. The undoped stacks' and crystalline oxides' values were calculated beforehand in the DFT code, with the same PAW files. A threshold shift is the vacuum step of a blank, which is the same stack with a layer of HfO₂, less this stack's. The blank's layer has as many cations as this one. What HSE06 adds to the blank is taken from a blank with eight. No cell was tested for whether bonds still join the silica to the hafnia.", "check_against_measurements": "At this dose the method failed its check. With La, Al and Y, mean shifts from the blank were 0.37 V off, where predicting no shift gives 0.29, though the three came out in the measured order. From the stack with no layer, which wasn't the check's zero, they were 0.20 V off. The measured values were interpolated or scaled from other doses, and the other elements and quantities are unchecked at this one. Measured with Al alone, in other stacks: +40 mV for each 10¹⁴/cm² (Suarez-Segovia et al., IEEE Electron Device Letters), and +0.12 V for 0.56 nm of its oxide (Zheng et al., IEEE Transactions on Electron Devices, 2022). Measured with Ta alone, in other stacks: about +0.1 V from a cap of unknown dose (Sato et al., VLSI Symposium 2008).", "limits": "There is no silicon channel, gate metal or fixed charge, and the layer was put at the interface by hand. The potentials have no explicit long-range electrostatics. PET-MAD's energies favour large dipoles more than r²SCAN's do, so it probably exaggerates differences between layers. The slab's free faces can set its gap. The melt's height is fixed by an assumed volume for each oxide, which the added thickness mostly repeats.", "note": "This is one small glass. Its step scatters from glass to glass by 0.6 to 1.2 V, depending on the layer, so only the mean of many is a prediction. A state's shares are as the DFT code divides it among the atoms, and another division would give other shares.", "zero_of_the_shifts": "The blank only adds HfO₂ to HfO₂, which should shift nothing, yet its vacuum step lies 0.41 ± 0.05 V from that of the stack with no layer, for an unknown cause. So the zero of these shifts is unsure by about that much, and those from the blank were mostly more negative than the measured ones.", "threshold_shift_of_all_cells_V": {"mean": 0.024, "standard_error": 0.073, "cells": 128, "mean_from_the_stack_with_no_layer": 0.434}, "r2SCAN": {"vacuum_step_hafnia_less_silica_eV": -3.054, "slab_gap_eV": 3.373, "highest_filled_state_shares": {"O": 0.96, "Si": 0.03, "Hf": 0.0, "Ta": 0.0, "Al": 0.01}, "lowest_empty_state_shares": {"O": 0.36, "Si": 0.0, "Hf": 0.08, "Ta": 0.55, "Al": 0.01}, "threshold_shift_V": 0.967, "largest_force_left_eV_per_angstrom": 0.063, "dopants": {"Al": {"effective_coordination_number": 3.87, "oxygen_bond_angstrom": 1.756, "share_of_its_oxygens_on_Si": 0.26, "share_of_its_oxygens_on_Hf": 0.32}, "Ta": {"effective_coordination_number": 4.82, "oxygen_bond_angstrom": 1.924, "share_of_its_oxygens_on_Si": 0.19, "share_of_its_oxygens_on_Hf": 0.42}}, "Si_O_Si_bridges": 42, "oxygens_on_one_Si": 12, "O_O_bonds": 0}, "structure_from_the_learned_potentials": {"cell_angstrom": [10.5, 10.5, 31.0], "elements": "O O Si O Si O O O O O Si Si O O O O O O O Si O O Si O O O O O Si O O O O Si O Si O Si O O Si O O O Si O O O Si O Si Si Si Si Si O O O O O O O O O Si Si Si Si O Si O Si O O O Hf O O O O O O O Hf Hf O O O O O Hf Hf O O O O O O Hf Hf O O Hf O Hf O O Hf Hf O Hf Hf O O Hf O Hf O O Hf O O O O O O Hf O Hf O O Hf O O O Hf O Hf Hf O O Hf Hf O O Ta O Al O O O O O O Al Ta O Ta O Al O O Ta O O O O O Al Al Ta O O O O Ta O Al O O", "tags": "111011001000011111000100110010101011101010011011010000000011000001111111212212121112222111212211112111111221122112221222212122221122111211222112111111111111111111111111111111111111", "positions_angstrom": [[1.994, 3.498, 12.32], [8.723, 5.984, 11.506], [1.399, 0.736, 9.631], [2.556, 7.418, 8.967], [10.033, 3.038, 16.087], [6.687, 1.707, 13.534], [2.048, 0.667, 8.14], [3.734, 3.728, 6.206], [1.36, 9.652, 10.07], [0.396, 8.59, 7.922], [4.088, 7.032, 8.616], [5.14, 9.681, 7.087], [4.251, 5.845, 7.529], [0.137, 7.191, 18.046], [4.434, 10.409, 11.115], [7.26, 3.897, 12.546], [0.132, 7.318, 10.098], [0.836, 5.733, 11.961], [7.866, 5.01, 7.817], [4.957, 4.532, 6.89], [5.914, 10.472, 8.289], [8.321, 10.431, 9.392], [1.022, 4.642, 8.78], [4.654, 8.32, 7.826], [7.92, 1.837, 11.109], [6.437, 8.936, 10.489], [7.579, 8.41, 8.118], [7.849, 2.363, 8.556], [7.291, 8.638, 16.988], [9.134, 9.117, 6.045], [10.391, 7.056, 14.951], [1.551, 3.405, 7.868], [7.054, 4.434, 10.117], [1.189, 8.236, 9.27], [6.163, 9.623, 13.069], [10.184, 5.958, 10.842], [3.538, 5.568, 12.0], [7.139, 3.821, 8.636], [2.219, 4.829, 9.884], [9.204, 5.132, 5.674], [2.157, 4.876, 11.536], [6.347, 9.361, 6.012], [3.873, 10.435, 6.414], [10.216, 4.679, 9.78], [5.406, 9.276, 11.712], [7.524, 7.031, 5.931], [6.18, 6.132, 12.041], [10.368, 1.447, 9.712], [2.306, 0.413, 6.556], [2.539, 1.548, 10.487], [7.704, 5.474, 6.268], [7.001, 9.549, 9.112], [0.225, 5.644, 6.062], [2.143, 3.384, 6.326], [7.676, 8.526, 6.492], [5.615, 3.677, 8.107], [6.231, 4.824, 5.862], [2.024, 1.841, 5.823], [4.867, 6.541, 9.903], [0.594, 3.001, 14.844], [0.423, 7.21, 5.606], [0.58, 5.734, 7.655], [1.295, 9.807, 5.89], [1.266, 4.502, 5.497], [0.193, 8.676, 6.33], [4.72, 6.536, 11.516], [7.339, 5.145, 11.531], [8.683, 1.457, 9.715], [6.145, 8.492, 15.816], [6.734, 2.405, 12.103], [5.191, 2.337, 11.447], [3.837, 1.351, 11.494], [9.219, 6.884, 23.668], [0.163, 2.444, 17.496], [7.469, 9.637, 25.442], [5.722, 8.348, 25.062], [2.175, 0.593, 19.909], [2.224, 4.365, 23.478], [6.146, 7.836, 20.45], [3.973, 1.954, 25.501], [0.571, 3.012, 21.082], [5.865, 2.934, 19.9], [7.426, 4.736, 18.257], [9.225, 3.106, 25.066], [0.471, 0.521, 23.968], [5.727, 4.356, 23.482], [0.475, 1.955, 25.495], [8.59, 9.178, 16.148], [0.446, 0.278, 21.857], [8.998, 2.782, 19.732], [9.22, 8.349, 25.061], [9.375, 9.544, 21.409], [3.966, 9.639, 25.436], [7.47, 7.197, 25.489], [3.91, 3.023, 21.476], [3.828, 8.373, 21.367], [4.008, 5.556, 21.817], [3.931, 0.314, 21.811], [7.471, 5.766, 23.962], [0.308, 1.643, 19.269], [7.489, 0.012, 21.792], [3.094, 9.764, 17.342], [5.588, 9.497, 21.402], [2.458, 3.068, 19.314], [4.172, 6.899, 20.032], [3.968, 7.199, 25.488], [3.971, 4.394, 25.434], [2.231, 4.164, 21.277], [2.15, 9.623, 21.342], [0.467, 9.64, 25.433], [3.969, 5.768, 23.962], [7.524, 6.46, 19.548], [7.47, 5.408, 21.706], [7.475, 1.952, 25.503], [3.972, 0.521, 23.974], [0.473, 4.395, 25.43], [4.172, 7.742, 16.25], [5.725, 9.607, 23.484], [2.222, 6.887, 23.664], [5.725, 3.103, 25.069], [2.224, 1.635, 23.68], [4.357, 4.396, 17.523], [5.721, 6.881, 23.672], [4.757, 6.171, 15.394], [2.218, 9.611, 23.478], [9.223, 4.36, 23.479], [2.224, 3.106, 25.064], [5.724, 1.632, 23.687], [3.923, 1.618, 19.956], [7.519, 2.765, 21.703], [9.222, 1.635, 23.682], [7.473, 0.518, 23.975], [0.549, 5.516, 21.778], [9.373, 5.459, 19.845], [7.182, 1.867, 18.145], [2.22, 8.351, 25.058], [2.396, 5.589, 19.672], [5.698, 4.258, 21.438], [0.47, 5.77, 23.956], [7.476, 4.393, 25.437], [9.215, 9.61, 23.482], [9.272, 4.071, 21.306], [0.3, 6.884, 20.214], [0.472, 7.199, 25.484], [3.582, 3.919, 14.549], [10.006, 8.935, 14.917], [9.104, 0.411, 19.918], [2.74, 10.402, 15.678], [7.623, 7.285, 17.769], [9.774, 4.672, 16.359], [2.744, 1.566, 15.553], [4.601, 1.676, 18.041], [1.826, 4.897, 16.885], [5.763, 0.474, 20.05], [5.96, 0.661, 17.572], [6.108, 3.559, 18.032], [6.69, 9.678, 18.038], [7.531, 1.552, 20.212], [6.146, 0.687, 15.797], [5.688, 9.859, 14.686], [0.374, 10.255, 18.259], [8.971, 7.9, 20.293], [1.514, 8.902, 17.821], [3.23, 1.318, 13.003], [1.963, 8.272, 19.579], [5.59, 5.441, 19.768], [4.367, 7.418, 18.178], [4.409, 8.025, 12.006], [4.687, 4.507, 15.702], [2.743, 4.431, 18.256], [2.337, 2.686, 14.077], [2.088, 7.468, 16.454], [0.552, 8.284, 21.64], [6.119, 3.443, 16.007], [3.967, 9.416, 14.927], [0.473, 6.114, 16.515], [1.066, 9.753, 15.646], [7.049, 2.12, 15.155], [8.68, 2.316, 15.659], [9.642, 9.506, 13.331]]}, "structure_after_r2SCAN": {"cell_angstrom": [10.5, 10.5, 31.0], "elements": "O O Si O Si O O O O O Si Si O O O O O O O Si O O Si O O O O O Si O O O O Si O Si O Si O O Si O O O Si O O O Si O Si Si Si Si Si O O O O O O O O O Si Si Si Si O Si O Si O O O Hf O O O O O O O Hf Hf O O O O O Hf Hf O O O O O O Hf Hf O O Hf O Hf O O Hf Hf O Hf Hf O O Hf O Hf O O Hf O O O O O O Hf O Hf O O Hf O O O Hf O Hf Hf O O Hf Hf O O Ta O Al O O O O O O Al Ta O Ta O Al O O Ta O O O O O Al Al Ta O O O O Ta O Al O O", "tags": "111011001000011111000100110010101011101010011011010000000011000001111111212212121112222111212211112111111221122112221222212122221122111211222112111111111111111111111111111111111111", "positions_angstrom": [[2.156, 3.468, 12.389], [8.731, 5.966, 11.512], [1.42, 0.72, 9.631], [2.556, 7.418, 8.967], [10.293, 2.872, 16.12], [6.836, 1.651, 13.517], [2.048, 0.667, 8.14], [3.734, 3.728, 6.206], [1.374, 9.643, 10.08], [0.396, 8.59, 7.922], [4.088, 7.032, 8.616], [5.14, 9.681, 7.087], [4.251, 5.845, 7.529], [0.488, 6.992, 18.06], [4.563, 10.384, 11.103], [7.289, 3.888, 12.568], [0.173, 7.292, 10.13], [0.818, 5.624, 11.978], [7.866, 5.01, 7.817], [4.957, 4.532, 6.89], [5.914, 10.472, 8.289], [8.312, 10.441, 9.41], [1.022, 4.642, 8.78], [4.654, 8.32, 7.826], [7.985, 1.857, 11.107], [6.486, 8.864, 10.471], [7.579, 8.41, 8.118], [7.849, 2.363, 8.556], [7.658, 8.46, 16.94], [9.134, 9.117, 6.045], [10.784, 6.84, 14.947], [1.551, 3.405, 7.868], [7.056, 4.412, 10.13], [1.189, 8.236, 9.27], [6.348, 9.545, 13.032], [10.194, 5.926, 10.842], [3.518, 5.619, 12.019], [7.139, 3.821, 8.636], [2.214, 4.789, 9.908], [9.204, 5.132, 5.674], [2.182, 4.841, 11.556], [6.347, 9.361, 6.012], [3.873, 10.435, 6.414], [10.211, 4.659, 9.771], [5.507, 9.235, 11.711], [7.524, 7.031, 5.931], [6.179, 6.099, 12.05], [10.394, 1.439, 9.707], [2.306, 0.413, 6.556], [2.597, 1.495, 10.494], [7.704, 5.474, 6.268], [7.001, 9.549, 9.112], [0.225, 5.644, 6.062], [2.143, 3.384, 6.326], [7.676, 8.526, 6.492], [5.615, 3.677, 8.107], [6.231, 4.824, 5.862], [2.024, 1.841, 5.823], [4.861, 6.551, 9.914], [0.836, 2.873, 14.873], [0.423, 7.21, 5.606], [0.58, 5.734, 7.655], [1.295, 9.807, 5.89], [1.266, 4.502, 5.497], [0.193, 8.676, 6.33], [4.73, 6.538, 11.52], [7.349, 5.127, 11.535], [8.709, 1.462, 9.696], [6.477, 8.325, 15.798], [6.799, 2.392, 12.101], [5.244, 2.316, 11.483], [3.913, 1.3, 11.466], [9.587, 6.663, 23.663], [0.438, 2.228, 17.497], [7.838, 9.416, 25.437], [6.09, 8.127, 25.057], [2.546, 0.383, 19.916], [2.592, 4.143, 23.474], [6.511, 7.64, 20.446], [4.341, 1.733, 25.496], [0.929, 2.809, 21.103], [6.203, 2.745, 19.898], [7.794, 4.554, 18.264], [9.594, 2.884, 25.061], [0.839, 0.299, 23.963], [6.095, 4.135, 23.477], [0.843, 1.733, 25.49], [8.953, 8.959, 16.08], [0.811, 0.072, 21.857], [9.365, 2.589, 19.738], [9.588, 8.127, 25.056], [9.739, 9.348, 21.401], [4.335, 9.417, 25.431], [7.839, 6.975, 25.484], [4.266, 2.828, 21.466], [4.204, 8.183, 21.358], [4.369, 5.361, 21.818], [4.305, 0.115, 21.81], [7.839, 5.544, 23.957], [0.654, 1.433, 19.257], [7.851, -0.18, 21.795], [3.439, 9.597, 17.367], [5.958, 9.298, 21.392], [2.794, 2.86, 19.31], [4.525, 6.709, 20.015], [4.336, 6.977, 25.483], [4.339, 4.172, 25.429], [2.587, 3.956, 21.267], [2.524, 9.415, 21.327], [0.835, 9.418, 25.428], [4.338, 5.546, 23.957], [7.891, 6.289, 19.526], [7.831, 5.209, 21.712], [7.843, 1.731, 25.498], [4.34, 0.299, 23.969], [0.841, 4.174, 25.425], [4.508, 7.572, 16.251], [6.093, 9.386, 23.479], [2.59, 6.665, 23.659], [6.094, 2.881, 25.064], [2.592, 1.413, 23.675], [4.684, 4.198, 17.542], [6.089, 6.659, 23.667], [5.075, 5.98, 15.438], [2.587, 9.389, 23.473], [9.592, 4.138, 23.474], [2.592, 2.885, 25.059], [6.092, 1.41, 23.682], [4.285, 1.419, 19.939], [7.859, 2.568, 21.697], [9.59, 1.414, 23.677], [7.841, 0.296, 23.97], [0.917, 5.317, 21.779], [9.736, 5.263, 19.849], [7.529, 1.701, 18.164], [2.588, 8.129, 25.053], [2.759, 5.38, 19.659], [6.052, 4.073, 21.427], [0.838, 5.548, 23.952], [7.844, 4.172, 25.432], [9.583, 9.388, 23.477], [9.633, 3.871, 21.297], [0.664, 6.685, 20.213], [0.84, 6.978, 25.479], [3.895, 3.744, 14.534], [10.406, 8.724, 14.886], [9.452, 0.217, 19.926], [3.06, 10.28, 15.708], [7.974, 7.113, 17.752], [10.066, 4.5, 16.448], [2.981, 1.444, 15.577], [4.96, 1.462, 18.036], [2.156, 4.672, 16.871], [6.128, 0.265, 20.036], [6.341, 0.485, 17.554], [6.456, 3.404, 18.034], [7.111, 9.52, 18.003], [7.881, 1.363, 20.203], [6.495, 0.516, 15.783], [5.986, 9.7, 14.68], [0.711, 10.045, 18.304], [9.332, 7.697, 20.309], [1.876, 8.712, 17.828], [3.323, 1.187, 12.987], [2.346, 8.057, 19.586], [5.949, 5.248, 19.757], [4.747, 7.258, 18.18], [4.472, 8.027, 12.051], [4.981, 4.312, 15.708], [3.067, 4.222, 18.244], [2.572, 2.575, 14.084], [2.448, 7.264, 16.499], [0.919, 8.091, 21.629], [6.426, 3.275, 16.021], [4.278, 9.278, 14.967], [0.806, 5.906, 16.524], [1.42, 9.544, 15.712], [7.322, 1.975, 15.114], [8.939, 2.166, 15.666], [10.117, 9.333, 13.303]]}, "run_times": ["melt and quench of 2 cells with the learned potential PET-MAD, 64 runs (180 atoms): 3,320 to 6,117 s each on 4 vCPUs (AMD EPYC, Intel Xeon).", "r²SCAN relaxation, 128 runs (180 atoms): 128 to 906 s each on 16 vCPUs (AMD EPYC, Intel Xeon).", "HSE06 single point, 4 runs (180 atoms): 454 to 671 s each on 16 vCPUs (AMD EPYC)."]}